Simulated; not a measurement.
{"formula": "CaLa2O2", "space_group": "I4/mmm", "property": "electric field gradients and quadrupole couplings", "method": {"name": "r²SCAN+rVV10", "program": "dft", "known_error": "In our tests on 74 crystals, none a known magnet or with a U, 83 quadrupole couplings lay typically 10% from the measured ones, but small ones can be far off, and in four salts with nearly degenerate d orbitals Fe's Mössbauer splittings were mostly 1.6 to 3 times too large."}, "notes": ["The gradients are for atoms at rest. Vzz is the tensor's principal value of largest size. A coupling is the size of eQVzz/h, for the isotope's tabulated quadrupole moment Q (Stone, IAEA, INDC(NDS)-0833, 2021).", "The gradients are those of the magnetic state, whose order, uneven filling of the orbitals or slight distortion can give a site a gradient or an asymmetry that the structure's symmetry forbids. Where it makes a site's atoms differ, the largest is given. An NQR line leaves out the hyperfine field of that order, which would split it.", "The remaining notes are on the crystal's structure and ground state.", "Without a U, r²SCAN+rVV10 can turn an insulating oxide or halide with moments into a metal.", "r²SCAN+rVV10 can give a metal moments that are too large, or that the real one lacks, and can choose the wrong order."], "caution": "Some of these results are doubtful; see the notes after them.", "values": {"sites": {"Ca": {"Vzz_1e21_V_per_m2": -0.27, "asymmetry": 0.0, "isotope": "43Ca", "quadrupole_coupling_size_MHz": 0.267, "highest_NQR_line_MHz": 0.057}, "La": {"Vzz_1e21_V_per_m2": 4.25, "asymmetry": 0.0, "Vzz_axis": "along c", "isotope": "139La", "quadrupole_coupling_size_MHz": 21.2, "highest_NQR_line_MHz": 4.54}, "O": {"Vzz_1e21_V_per_m2": 0.35, "asymmetry": 0.0, "isotope": "17O", "quadrupole_coupling_size_MHz": 0.216, "highest_NQR_line_MHz": 0.065}}}, "structure": {"cell": {"a": 4.146, "c": 17.468}, "sites": [["Ca", "2a", 0, 0, 0], ["La", "4e", 0, 0, 0.3165], ["O", "4d", 0, 0.5, 0.25]], "relaxed_in": "r²SCAN+rVV10", "starting_structure": "a calculated one from the Alexandria database"}, "ground_state": {"method": "r²SCAN+rVV10", "program": "dft", "energy_above_hull_meV_per_atom": 123, "magnetic_order": "ferromagnetic"}, "notes_on_the_results": {"notes": ["At Ca and O, a coarser mesh of k-points may change the gradient by up to a quarter, or by 0.04 × 10²¹ V/m² where it is small."]}, "run_times": {"this_property": ["r²SCAN+rVV10 single point with electric field gradients, 2 runs (5 atoms, spin-polarised): 36 s (1,600 k-points) and 40 s (2,700 k-points) on 16 vCPUs (AMD EPYC)."]}}